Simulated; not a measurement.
{"formula": "Ga2Te5", "space_group": "I4/m", "property": "point defect", "of": {"defect": "As on Te's site", "site": ["Te", "8h", 0.1855, 0.3303, 0]}, "method": {"name": "DD-RSH-CAM supercell at one k-point, with the atoms held where r²SCAN+rVV10 left them after a search in PBEsol, and corrected for its size", "program": "VASP 6.6.1, with our DFT code for the band gap and the permittivities, and pydefect 0.10.1 for the correction", "known_error": "Four deep acceptors' levels were 0.4 to 1.2 eV deeper than measured."}, "notes": ["Charges from +1 to −1 were calculated, in a supercell of 56 atoms whose images lie 13.2 Å apart. There, at one mean-value k-point, away from Γ, VASP relaxed seven defect structures with PBEsol, and then, with r²SCAN+rVV10, the best at each charge that the defect held. A relaxation stops, often at its first step in the second functional, once it is predicted to gain under 4 meV more in the first or 8 meV in the second, and that gain is counted. One that runs out of steps may have up to 50 meV left. The size correction (after Kumagai and Oba) uses a static permittivity of 13 to 27 by axis. Of two sites it is on the one that is lowest at a charge of −1, by 0.33 eV in PBEsol. Its other charges were started only there, and on another site its levels may differ.", "Only the nearest neighbours are listed, so longer bonds may be left out.", "The remaining notes are on the crystal's structure and ground state.", "Without spin–orbit coupling, a narrow gap in r²SCAN+rVV10 of a compound of Sb, Te, Hg or Tl can be too wide as well as too narrow."], "caution": "Some of these results are doubtful; see the notes after them.", "structure": {"cell": {"a": 8.004, "c": 6.862}, "sites": [["Ga", "4d", 0, 0.5, 0.25], ["Te", "2a", 0, 0, 0], ["Te", "8h", 0.1855, 0.3303, 0]], "relaxed_in": "r²SCAN+rVV10", "starting_structure": "a calculated one from the Materials Project"}, "values": {"host_band_gap_eV": 1.55, "stable_charges": [0, -1], "transition_levels": [{"charges": "0/-1", "above_valence_band_eV": null, "below_conduction_band_eV": null}]}, "ground_state": {"method": "r²SCAN+rVV10", "program": "our DFT code", "energy_above_hull_meV_per_atom": 0, "magnetic_order": "none"}, "notes_on_the_results": {"notes": ["VASP then ran DD-RSH-CAM on two of the defect's structures and on the perfect cell, with the atoms held. Those are the states that were stable in r²SCAN or might become so, and the hybrid hasn't tested any other charge. The valence-band top is the perfect cell's highest level, moved by r²SCAN's step from its k-point to the true top, and the gap of 1.5 eV is DD-RSH-CAM's by our DFT code. These values leave out spin–orbit coupling, which narrows the ground state's gap by 0.05 eV. DD-RSH-CAM's share of exact exchange falls from 100% at short range to 8% at long range, which is the inverse of the crystal's electronic permittivity, and is half way between at 0.4 Å.", "A carrier is widely spread in the hybrid. In so small a cell its exchange with itself and the size correction then make its level too deep, so that isn't settled. In our tests such acceptors came out 0.15 to 0.35 eV deeper than measured.", "As the Fermi level rises through the gap, the defect's charge goes from 0 to −1. (0/−1) isn't settled, and came out 0.24 eV above the valence-band top and 1.30 eV below the conduction-band bottom. No positive state was found to be stable in the gap.", "Counting from the valence-band top, the study from r²SCAN+rVV10's energies, in HSE06's gap of 1.5 eV, has (0/−1) shallow, about 0.014 eV from the valence-band top by a hydrogen-like model.", "At a charge of −1, it has 2 Ga at 2.46 Å and 1 Te at 2.68 Å, where Te had 2 Ga at 2.64 Å and 1 Te at 3.03 Å. At a charge of 0, with one unpaired electron, it has 2 Ga at 2.47 Å and 1 Te at 2.68 Å, where Te had 2 Ga at 2.64 Å and 1 Te at 3.03 Å.", "At a charge of 0 a carrier has a wide orbital, which in so small a cell gains up to 0.12 eV too much by exchange with itself, so it may be bound that much less.", "The remaining notes are on the crystal's structure and ground state.", "Only estimates put some other structures of this formula higher, so one may still be lower. They rest on stored DFT results in our DFT code's r²SCAN, shifted by a fit to the scale of our DFT code's r²SCAN+rVV10. Only the shift depends on structures that a learned potential relaxed."]}, "run_times": {"this_property": ["Our DFT code, r²SCAN DFPT permittivity and Born charges with their ground state (7 atoms, 96 k-points, 7×7×7 k-mesh for the density and further k-points of its own for the field's response): 41 s on 16 vCPUs (AMD EPYC).", "Our DFT code, RPA@r²SCAN dielectric matrix at one q-point with its ground state (7 atoms, 3 k-points, 917 empty bands, 150 eV screening cutoff): 13 s on 16 vCPUs (AMD EPYC).", "Our DFT code, DD-RSH-CAM single point (7 atoms, 4×4×4 k-mesh): 33 s on 16 vCPUs (AMD EPYC).", "Our DFT code, DD-RSH-CAM's screened stand-in single point with band energies (7 atoms, 4×4×4 k-mesh, bands at 4 k-points): 80 s on 16 vCPUs (AMD EPYC).", "Our DFT code, r²SCAN single point, 2 runs (7 atoms): 4 s (45 k-points) and 6 s (192 k-points) on 4 vCPUs (AMD EPYC).", "Our DFT code, r²SCAN single point with band energies, 3 runs (7 atoms): from 6 s (45 k-points, bands at 30 k-points) to 7 s (108 k-points, bands at 4 k-points) on 4 vCPUs (AMD EPYC), summing to 20 s.", "Our DFT code, HSE06 single point with band energies (7 atoms, 4×4×4 k-mesh, bands at 3 k-points): 37 s on 16 vCPUs (AMD EPYC).", "Our DFT code, r²SCAN DFPT Γ-point phonons, permittivity and Born charges with their ground state (7 atoms, 96 k-points, 7×7×7 k-mesh for the density and further k-points of its own for the field's response): 48 s on 16 vCPUs (AMD EPYC).", "pydefect, finite-size charge corrections, 7 runs: 2 to 3 s each on 4 vCPUs, summing to 16 s.", "Its runs, timed or not, include those on the perfect crystal, and the semilocal search for the defect's structures."]}}